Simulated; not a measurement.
{"fragment": "SiH2Cl2", "formula": "SiH2Cl2", "covered_by": "N(CH3)2*, 5 in the cell, or 3.7 a nm²", "face": "C54-TiSi₂(111)", "about": "Part of a network of reactions for the thermal atomic layer deposition of TiSi2 on itself. The slab was cut from the crystal at rev-vdW-DF2's lattice (a = 4.805, b = 8.267, c = 8.541 Å), and is 6.9 Å thick, with its lowest 42% of atoms held and Si outermost. In rev-vdW-DF2 it had the lowest surface energy of 26 endings of 9 low-index faces that aren't polar, each in its smallest cell, at chemical potentials midway between those of the film's equilibria with its two neighbouring solids. In rev-vdW-DF2's tests of this slab with Cl, CO and an adatom, a finer k-mesh than the energies' moved an energy of adsorption by up to 0.01 eV (1.1%), a wider cell (where the site was the same) by 0.006 eV (0.5%), and more held layers by 0.04 eV (3.5%), where the percentages are of those energies' mean size. The film is taken to be this form of the crystal, though it may grow in another, or be amorphous.", "method": "Plane-wave PAW DFT in our DFT code. rev-vdW-DF2 made the structures and vibrations, from starts that learned potentials proposed, and r²SCAN+rVV10, optB88-vdW and RPBE are single points on those structures. optB88-vdW is close kin to rev-vdW-DF2, so their agreement shows little. RPBE has no dispersion, so it binds large fragments too weakly, to the slab and to each other. A star marks what is adsorbed. Energies are electronic, with no zero-point energy unless they say so. PET-MAD ran with D3 dispersion. The slab is Ti24Si48, with its lowest 30 atoms held, in a cell of 1.36 nm² by 27.5 Å, with a dipole correction. Its k-mesh is 2×2 shifted for structures and 3×3 for energies, which are extrapolated from a Gaussian smearing of 0.2 eV. Each energy had a search for lower electronic states. rev-vdW-DF2's also tested for a magnet, and the other methods have spin only where it found one. In a bond or a structure the slab's atoms are marked (s) and the layer's (l), and z is from the slab's highest atom under the layer alone. Atoms count as bonded within 1.22 times the sum of their covalent radii plus 0.1 Å, and hollows of different stacking aren't told apart. Wavenumbers are with the slab held still, so by the reduced mass the stretch of a bond to one of its atoms is too low, by up to about half where that atom is much the lighter. The layer is held still too, so the stretch of a heavy atom's bond to one of its light atoms can be several times too low. The layer's copies are spectators, and whatever the equation names is added to them. Every structure has that same count, which stay whole on the slab but are arranged anew, and its energy is taken against the layer alone, as its own search arranged it, which needn't be the lowest way. What is added can squeeze the spectators into the rest of a small cell, which can cost more than on a wide face at this coverage. Only a metal atom that is added, bare or in a complex, may bond to spectators, and not if one of its ligands is their like. Any other bond to one counts as another species, and so as another step. Whether such a layer would form, or last at a process's temperature, isn't tested here.", "the_layer_alone_in_rev-vdW-DF2": {"copies_by_their_bonds": {"N to 1 Si and 1 Ti": 3, "N to 1 Si": 2}}, "known_errors": ["Against 9 binding energies of H, O and small molecules on Ru, Rh and Ir, derived from measurements, the mean absolute error was 0.33 eV (29% of the mean size) in rev-vdW-DF2, 0.49 (43%) in r²SCAN+rVV10, 0.33 (29%) in optB88-vdW and 0.29 (25%) in RPBE. In rev-vdW-DF2, all of them were too strong. RPBE's error is mostly that of NH₃ and two alkanes, which it binds too weakly or not at all. In rev-vdW-DF2, 7 differences between them of over 0.2 eV (0.61 on average) were 25% off, and 100% had the right sign. So rev-vdW-DF2 missed our pass mark (0.2 eV and 25%, with differences under 50% off and 85% right in sign). Trends between faces are barely tested. No measured case had a halogen, a precursor or a large ligand, or was on Mo or a compound.", "That check is of clean faces. Among spectators only two values were checked, water's binding among O on Ru and CO's barrier to burning among O on Rh (with 0.44 of a layer, against the measured 0.5), and the mean absolute error was 0.18 eV (20% of the mean size) in rev-vdW-DF2, 0.33 (37%) in r²SCAN+rVV10, 0.18 (21%) in optB88-vdW and 0.27 (30%) in RPBE. These are too few for a pass.", "A lower arrangement may exist. A fragment that is no step's reactant has seldom had such a start.", "Of 161 random states and tops on covered faces, a search twice as long from another seed found one lower by over 0.1 eV for 29 (18%), by 1.12 eV at most, and only a higher one for 25. It found one for 1 of the 2 that had none.", "In 14 random cases with no spin in the narrower cells, VASP's r²SCAN+rVV10 gave the saddles' heights over their two ends within 0.008 eV of this program's on average (1.0% of their mean size), and 0.04 eV at worst."], "search": "The learned potential PET-MAD relaxed 56 starts, and then 88 changes to the lowest. The starts brought the free molecule down onto the layer or into a hole in it, or took its poses from the clean face, so a lower form may lie behind a barrier. Some were set aside, as it broke up (9 starts). Another learned potential relaxed the lowest again. DFT relaxed 5 of the proposed structures.", "reaction": "SiH2Cl2(g) → SiH2Cl2*", "its_energy_eV": {"covered": {"rev-vdW-DF2": -0.35, "r²SCAN+rVV10": -0.36, "optB88-vdW": -0.47, "RPBE": 0.17, "range": "0.64 eV, 190% of their mean size (0.12 eV without RPBE)", "signs": "differ, but only by RPBE's"}, "clean": {"rev-vdW-DF2": -0.46, "r²SCAN+rVV10": -0.47, "optB88-vdW": -0.42, "RPBE": 0.35}}, "rise_from_the_clean_face_eV": {"rev-vdW-DF2": 0.11, "r²SCAN+rVV10": 0.11, "optB88-vdW": -0.06, "RPBE": -0.18, "range": "0.29 eV, 252% of their mean size (0.17 eV without RPBE)", "signs": "differ"}, "in_rev-vdW-DF2": {"bonded": "it lies clear of the slab", "bonded_on_the_clean_face": "Si to 2 Si and 1 Ti; H to 1 Si and 1 Ti", "bonds_to_the_slab_Å": "none, and the nearest contact is 3.10 Å", "own_bonds_Å": {"Cl1–Si2": 2.06, "Si2–H3": 1.48, "Si2–H4": 1.49, "Si2–Cl5": 2.06}, "bader_charge_e": -0.01, "bader_charges_e": {"Cl1": -0.75, "Si2": 2.74, "H3": -0.63, "H4": -0.62, "Cl5": -0.75}, "work_function_eV": {"the_layer_alone": 3.29, "with_it": 3.5}, "wavenumbers_cm-1": "17 26 36 38 44 80 178 493 549 590 691 834 917 2174 2217", "to_the_nearest_spectators_Å": ["Cl5–H(l) 3.05", "Cl1–H(l) 3.08", "Cl5–H(l) 3.23"], "structure_Å": "Cl1 0.00 0.00 4.57; Si2 1.90 -0.71 4.20; H3 2.86 0.22 4.82; H4 2.05 -0.88 2.74; Cl5 2.15 -2.55 5.11; H(l) 0.41 -4.01 3.07; H(l) -1.79 0.36 2.10; H(l) 4.01 -3.03 2.52"}, "notes": ["SiH2Cl2* is bound differently on the clean face (Si to 2 Si and 1 Ti; H to 1 Si and 1 Ti), so the two faces' values are of unlike states."], "doubts": ["Some of these results are doubtful; see the notes after them."], "notes_on_the_results": {"doubts": ["In rev-vdW-DF2 1 of 5 starts of SiH2Cl2* didn't stay as they were. The lowest of those became SiHCl2* + H*, 0.39 eV above the given state, which may be short-lived.", "On PET-MAD 9 of 56 starts of SiH2Cl2* broke up, so it may split where it reaches the slab, as most of those starts put it in a ready hole in the layer. Its state is only the lowest that stayed whole.", "In rev-vdW-DF2 2 of 5 starts of SiH2Cl2* on the clean face didn't stay as they were. The lowest of those became SiHCl2* + H*, 0.19 eV below the given state, which may be short-lived."]}, "run_times": ["a search for a fragment's layers with the learned potential PET-MAD (180 atoms): 5,243 s on 16 vCPUs (AMD EPYC).", "anneals by molecular dynamics, and relaxations with a learned potential, and not DFT (117 atoms): 127 s on one shared H100.", "relaxations with a learned potential, and not DFT, 2 runs (117 to 122 atoms): 2 s each on one shared H100.", "rev-vdW-DF2 relaxation of a slab in our DFT code, 10 runs (117 to 122 atoms): 123 to 552 s each on 16 vCPUs (AMD EPYC, Intel Xeon).", "rev-vdW-DF2 single point on a slab in our DFT code, with a search for lower electronic states, 6 runs (117 to 122 atoms): 24 to 427 s each on 16 vCPUs (AMD EPYC, Intel Xeon).", "a search for a fragment's poses with the learned potential PET-MAD (77 atoms): 497 s on 16 vCPUs (AMD EPYC).", "a search for a fragment's poses among spectators with the learned potential PET-MAD (122 atoms): 2,195 s on 16 vCPUs (Intel Xeon).", "r²SCAN+rVV10 single point on a slab in our DFT code, with a search for lower electronic states, 4 runs (117 to 122 atoms): 179 to 347 s each on 16 vCPUs (AMD EPYC, Intel Xeon).", "optB88-vdW single point on a slab in our DFT code, with a search for lower electronic states, 4 runs (117 to 122 atoms): 63 to 228 s each on 16 vCPUs (AMD EPYC, Intel Xeon).", "RPBE single point on a slab in our DFT code, with a search for lower electronic states, 4 runs (117 to 122 atoms): 37 to 59 s each on 16 vCPUs (AMD EPYC, Intel Xeon).", "rev-vdW-DF2 force constants of an adsorbate by finite differences in our DFT code (122 atoms): 854 s on 16 vCPUs (Intel Xeon).", "rev-vdW-DF2 relaxation with a molecule's height held in our DFT code, with the learned potential PET-MAD choosing the steps, 2 runs (122 atoms): 80 to 86 s each on 16 vCPUs (AMD EPYC)."]}